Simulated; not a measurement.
{"property": "capture of carriers at a defect's level", "host": "rutile TiO₂", "formula": "TiO2", "space_group": "P4_2/mnm", "defect": "Os on a site of Ti", "symbol": "Os_Ti", "level": "(+4/+3)", "series": ["Capture at the levels of Os_Ti in rutile TiO₂", "Capture at the (+4/+3) level of Os_Ti in rutile TiO₂, alone and with a neighbouring defect", "Capture at the (+4/+3) level of defects on a site of Ti in rutile TiO₂", "Capture at the (+4/+3) level of Os on a cation's site, in several hosts"], "method": "Every value is calculated by DFT, and not measured, in our plane-wave PAW DFT code. Each is under its method's name: the screened hybrid HSE06; DD-r²SCAN, which is r²SCAN with a share of 1/ε∞ = 0.143 of unscreened exact exchange; the middle-range hybrid HISS; or plain r²SCAN, whose gap is too narrow. The cell has 144 sites, on r²SCAN's lattice, with one mean-value k-point and smooth cutoffs centred on 510 eV (HSE06 and HISS) and 540 eV (DD-r²SCAN and r²SCAN). Each charge's start came from a search of many sites, shapes and spins in r²SCAN and HSE06. HSE06 relaxed those starts. To find two states that a downhill path joins, one charge's structure is then given the other charge and relaxed. Each method relaxed both states at those spins, and followed each along the line through the minima, with closed shells kept unpolarised. Lower electronic states were searched for at both minima's structures, and not at the other points. The points take a looser SCF tolerance than the default, which moved a test's energy by under 0.2 meV. Where the carrier leaves its orbital on the defect, the difference of the two curves is extended as a straight line. Levels have Kumagai and Oba's correction (Phys. Rev. B 89, 195205), and count from that method's own band edges. The ions beyond the cell are added, as a second vibration that a point charge displaces, to the relaxation energies, Huang–Rhys factors, light, barriers and cross-sections. Cross-sections follow Alkauskas, Yan and Van de Walle (Phys. Rev. B 90, 075202), on each method's anharmonic curves. All take HSE06's electron–phonon coupling with the bands within 26 meV of the edge, uncorrected for the cell's charge, and a point charge's Sommerfeld factor at HSE06's harmonic mean mass. That analysis is by our own code. There is no spin–orbit coupling, dispersion term, vibrational entropy or narrowing of the gap by vibrations.", "lab_check": {"result": "This kind missed most of the marks that were set before it was compared with measurements. Only its levels passed. The figures are HSE06's, mostly for Si, Ge and GaN, and no gate oxide or silicon nitride was checked.", "levels": "Passed in HSE06 and DD-r²SCAN, and missed in the other two. 55 of 57 were found, and missed by 0.13 eV on average (10% of the gap), and by up to 0.67. DD-r²SCAN's missed by 0.13, HISS's by 0.18 and r²SCAN's by 0.28. Differences within a host missed by 0.14 eV, which is 90% of their mean size, though those over 0.2 eV had the right sign in 93% of pairs. The only three in oxides (Ga₂O₃ and ZnO) were all about 0.4 eV too shallow (34 to 71% of their depth). HSE06's gaps of GaN and AlN are 8% too narrow, and the other hybrids' 5 to 16% too wide. Oxides' gaps may be further off.", "relaxation_energies": "Missed. 20 were too large by 0.17 eV on average (53% of the measured mean), as an offset and not a factor, and the other hybrids' were larger still. In GaN about 0.07 eV of that comes from how the measured ones are defined. Changes within a host were good to 28%, and those over 0.1 eV had the right sign in 96% of pairs. Ten phonon energies were 37% too low, largely as they leave out the ions beyond the cell.", "light": "Missed. All 16 energies were too low, by 0.45 eV on average (17%; DD-r²SCAN's missed by 12% and HISS's by 11%) and by up to 1.3 in ZnO, though changes over 0.2 eV within a host all had the right sign. Ten widths in GaN were within 11% on average, but their order was unreliable.", "cross_sections": "Missed badly. 30 of 44 got a value. The 16 that release under three times their relaxation energy were off by a median factor of 10, and by up to 10⁵. The other 14 were off by a median factor of about 6,000, and by up to 10¹⁰ or more, nearly all too low, as were all 7 at attractive centres.", "barriers": "Missed. The cross-sections' own had a value for only 11, which missed by 0.02 eV on average, or as much as their size. Of the 16 classical barriers on the curves, 8 were under 0.1 eV, and the rest were 0.12 to 2.3 eV. So a high barrier or a small cross-section here doesn't show that the real capture is slow."}, "known_error": "A random sample, of 69 levels of 25 defects, was repeated in HSE06 in a cell about twice as large, at one k-point. In gaps over 2 eV the levels moved by 0.3% of the gap on average, the relaxation energies by 1.5% of their mean and the barriers by 5% of theirs. In narrower gaps those were 1.3%, 7% and 27%, the last mostly in a few cases. Cross-sections typically moved under twofold, but at worst by over 10⁵ (in Ge). By the later, fuller set of those repeats, about one in nine distances between the minima, and one in seven Huang–Rhys factors, moved by 10% or more. Searching 26 crossings in all coordinates changed their barriers by about 20% of their mean, and lowered 5 by over 0.1 eV. In a small cell, VASP's HSE06 repeated 172 sums of the two relaxation energies to 0.3% of their mean in the wider gaps, and to 0.5% in the narrower. In one more it ended in another electronic state, and was 55% higher. A barrier that rests on an extended curve is rough. Searching 47 defects again, with three times the random moves, found a state that was over 0.1 eV lower at 5 of their 154 stable charges (3%), all in oxides.", "definitions": "Q is the mass-weighted distance along the straight line from the higher charge's minimum (x = 0) to the lower's (x = 1). A charge's relaxation energy is its energy at the other's structure above its own minimum. Its phonon energy is from the cell's curvature along Q about that minimum, and its Huang–Rhys factor counts the phonons in its relaxation. A barrier on the curves is the least classical energy at which the two states meet, with the carrier at its band's edge. Tunnelling or a crossing off the line can make a real activation energy far lower, and a repulsive centre's field adds to it. Marcus's is (released − λ)²/4λ, for the mean relaxation energy λ, where the two are within twofold. A capture is inverted if it releases more than the final charge's relaxation energy. Light's energies are vertical ones, between the level and that band's edge. They're given where they lie in the gap and both charges keep the carrier on the defect, and don't show that it glows. A width is at half height, for a Gaussian. It takes one vibration along the line for all those in the cell, and so is narrower than they would give wherever soft and stiff ones both take part. A cross-section is for direct capture by many phonons alone, into one final structure, and is the coefficient over √(3kT/m), with the density-of-states mass. It leaves out capture through excited or hydrogen-like states, other vibrations, Auger capture and light, so a real one can be far larger. The carrier is taken to be in its band, though many oxides trap holes by themselves. A host's atom between the sites, with an empty site beside it, has sometimes just swung aside by about 1 Å, with its bonds whole. A small v is a vacancy.", "notes_with_values_in_HSE06_unless_they_name_another_method": ["This host has a very soft polar vibration, so its values depend more than most on the cell and the lattice.", "In this host HSE06 traps a hole with no defect, about 0.23 eV from its band's edge, and an electron about 0.21 eV from its own. So a defect binds one only by as much as its level is deeper than that.", "Some of these results are doubtful; see the notes after them."], "band_gap_eV": {"HSE06": 3.42, "DD-r²SCAN": 3.47, "HISS": 4.16, "r²SCAN": 2.22}, "level_above_valence_band_eV": {"HSE06": 0.7, "DD-r²SCAN": 0.75, "HISS": 0.78, "r²SCAN": 0.35}, "distance_between_the_minima_u½Å": {"HSE06": 2.62, "DD-r²SCAN": 1.54, "HISS": 2.61, "r²SCAN": 1.16}, "longest_move_of_an_atom_Å": {"HSE06": 0.14, "DD-r²SCAN": 0.09, "HISS": 0.11, "r²SCAN": 0.08}, "part_of_each_relaxation_energy_from_ions_beyond_the_cell_eV": 0.26, "states": [{"charge": 4, "net_spin_μB": 0, "structure_in_HSE06": "One Os lies on a 6-fold site of Ti, with 6 O at 1.80 to 1.97 Å.", "relaxation_energy_eV": {"HSE06": 0.82, "DD-r²SCAN": 0.78, "HISS": 0.92, "r²SCAN": 0.65}, "phonon_energy_meV": {"HSE06": 28, "DD-r²SCAN": 44, "HISS": 31, "r²SCAN": 52}, "Huang_Rhys_factor": {"HSE06": 23.0, "DD-r²SCAN": 15.0, "HISS": 24.0, "r²SCAN": 10.0}}, {"charge": 3, "net_spin_μB": 1, "structure_in_HSE06": "One Os lies on a 6-fold site of Ti, with 6 O at 1.82 to 1.88 Å.", "relaxation_energy_eV": {"HSE06": 0.83, "DD-r²SCAN": 0.8, "HISS": 0.92, "r²SCAN": 0.7}, "phonon_energy_meV": {"HSE06": 27, "DD-r²SCAN": 43, "HISS": 30, "r²SCAN": 52}, "Huang_Rhys_factor": {"HSE06": 24.0, "DD-r²SCAN": 15.0, "HISS": 25.0, "r²SCAN": 11.0}}], "electron_capture": {"reaction": "Os_Ti(+4) + e⁻ → Os_Ti(+3)", "centre": "attractive", "energy_released_eV": {"HSE06": 2.72, "DD-r²SCAN": 2.73, "HISS": 3.38, "r²SCAN": 1.86}, "barrier_rests_on_an_extended_curve_in": "HSE06, DD-r²SCAN and r²SCAN", "Marcus's_barrier_eV": {"HSE06": 1.09, "DD-r²SCAN": 1.19, "HISS": 1.64, "r²SCAN": 0.53}, "emitted_light_eV": {"HSE06": 1.89, "DD-r²SCAN": 1.93, "HISS": 2.46, "r²SCAN": 1.17}, "its_width_at_0_K_eV": {"HSE06": 0.47, "DD-r²SCAN": 0.52, "HISS": 0.49, "r²SCAN": 0.51}, "doubts_on_the_cross_section": "In HSE06 the capture releases over three times its relaxation energy, where one vibration gives far too little, and other routes usually take over. An attractive centre often captures much faster through its hydrogen-like states.", "direct_multiphonon_cross_section_at_300_K_cm²": {"HSE06": "under 1e-24", "DD-r²SCAN": 1e-24, "HISS": "under 1e-24", "r²SCAN": 4.5e-20}, "in_HSE06": {"coupling_eV_per_u½Å": 0.0064, "coupling_taken_at": "Os_Ti(+3)", "Sommerfeld_factor_at_300_K": 1.7}}, "hole_capture": {"reaction": "Os_Ti(+3) + h⁺ → Os_Ti(+4)", "centre": "repulsive", "energy_released_eV": {"HSE06": 0.7, "DD-r²SCAN": 0.75, "HISS": 0.78, "r²SCAN": 0.35}, "barrier_on_the_curves_eV": {"HSE06": 0.0, "DD-r²SCAN": 0.0, "HISS": 0.01, "r²SCAN": 0.04}, "Marcus's_barrier_eV": {"HSE06": 0.0, "DD-r²SCAN": 0.0, "HISS": 0.01, "r²SCAN": 0.04}, "absorbed_light_that_frees_the_carrier_eV": {"HSE06": 1.53, "DD-r²SCAN": 1.54, "HISS": 1.7, "r²SCAN": 1.05}, "doubts_on_the_cross_section": "The coupling along the line is very weak, as it is where symmetry forbids it, so other vibrations, or a band just past the edge, may carry the capture.", "direct_multiphonon_cross_section_at_300_K_cm²": {"HSE06": 1.1e-18, "DD-r²SCAN": 4.5e-19, "HISS": 1e-18, "r²SCAN": 8e-20}, "its_range_among_the_hybrids_in_decades": 0.4, "in_HSE06": {"coupling_eV_per_u½Å": 0.0003, "coupling_taken_at": "Os_Ti(+4)", "Sommerfeld_factor_at_300_K": 0.5, "coefficient_at_300_K_cm³_per_s": 8.2e-12, "cross_section_cm²": {"150 K": 1.4e-18, "450 K": 9.3e-19}, "its_activation_energy_near_300_K_eV": -0.01}}, "agreement_between_methods": {"the_level_lies": {"in the gap's lower half": "HSE06, DD-r²SCAN, HISS and r²SCAN"}, "the_lower_barrier_on_the_curves_is": {"the hole's": "HSE06, DD-r²SCAN, HISS and r²SCAN"}, "the_electron's_capture_is": {"inverted": "HSE06, DD-r²SCAN, HISS and r²SCAN"}, "the_hole's_capture_is": {"not inverted": "HSE06, DD-r²SCAN, HISS and r²SCAN"}, "range_of_λ_among_the_hybrids_as_percent_of_its_mean": 15}, "atoms_in_HSE06": {"orbital_that_takes_the_carrier": "By Löwdin's projections at x = 0.5 and one k-point, which can make like atoms differ, it has 47% on Os1 (mostly d), 9% on O2 (mostly p), 9% on O3 (mostly p), 9% on O4 (mostly p) and 9% on O5 (mostly p), and 2% on the half of the atoms that is furthest from the defect.", "bonds_and_near_distances_that_change_most_Å_from_+4_to_+3": ["Ti4–O8 1.904 → 2.058", "O7–Ti4 2.071 → 1.923", "O4–Ti2 2.202 → 2.074", "Ti1–O5 2.201 → 2.078", "Ti1–O3 2.200 → 2.079", "O2–Ti2 2.202 → 2.082"], "columns": "atom | place at x = 0, in Å from the defect's middle | move to x = 1, in Å | moments at x = 0 and 1, in μB | Bader charges likewise", "nearest_atoms": ["Os1 | 0.00 0.00 0.00 | 0.04 -0.03 0.00 | 0.00 0.67 | 3.11 2.92", "O1 | -1.27 1.27 0.00 | 0.02 -0.01 0.00 | 0.00 -0.02 | -0.99 -1.04", "O2 | -0.82 -0.93 -1.31 | -0.01 0.01 -0.10 | 0.00 0.07 | -0.99 -1.08", "O3 | -0.81 -0.93 1.31 | -0.01 0.01 0.09 | 0.00 0.07 | -0.99 -1.08", "O4 | 0.93 0.82 -1.31 | 0.00 0.01 -0.10 | 0.00 0.07 | -0.99 -1.08", "O5 | 0.94 0.82 1.31 | 0.00 0.01 0.10 | 0.00 0.07 | -0.99 -1.08", "O6 | 1.40 -1.39 0.00 | -0.04 0.04 0.00 | 0.00 -0.01 | -1.16 -1.10", "Ti1 | 0.04 -0.04 3.13 | 0.00 0.01 -0.06 | 0.00 0.02 | 2.42 2.45", "Ti2 | 0.04 -0.04 -3.13 | 0.00 0.01 0.06 | 0.00 0.02 | 2.42 2.45", "Ti3 | 2.36 -2.29 -1.53 | -0.01 -0.09 -0.03 | 0.00 0.00 | 2.48 2.46", "O7 | 5.54 0.84 -1.48 | 0.01 0.01 0.00 | 0.00 0.00 | -1.21 -1.22", "O8 | 8.35 3.65 -1.48 | 0.01 0.01 0.00 | 0.00 0.00 | -1.22 -1.22", "Ti4 | 7.03 2.27 -1.46 | -0.11 -0.08 0.01 | 0.00 0.00 | 2.47 2.47"]}, "curves_in_HSE06": {"columns": "x | Q in u½Å | the cell's energy in eV above its own minimum, of Os_Ti(+4) | of Os_Ti(+3). Brackets mark a point that the curve leaves out, as one charge's electrons are changing their state there or before it, and a dash one that wasn't obtained.", "points": ["-1.63 | -4.27 | 2.635 | –", "-1.26 | -3.31 | 1.436 | (3.460)", "-0.89 | -2.33 | 0.641 | 2.280", "-0.48 | -1.26 | 0.169 | 1.313", "0.00 | 0.00 | 0.000 | 0.569", "0.25 | 0.65 | 0.038 | 0.318", "0.50 | 1.31 | 0.146 | 0.142", "0.75 | 1.96 | 0.320 | 0.036", "1.00 | 2.62 | 0.561 | 0.000", "1.49 | 3.91 | 1.248 | 0.161", "1.94 | 5.07 | (1.915) | 0.639", "2.34 | 6.13 | – | 1.438", "2.73 | 7.15 | – | 2.638"]}, "host_crystal": {"primitive_cell_Å": ["0.0000 0.0000 2.9532", "4.5962 0.0000 0.0000", "0.0000 4.5962 0.0000"], "supercell_matrix": [[3, 0, 2], [-3, 2, 0], [-3, 0, 2]], "nearest_image_Å": 12.8, "means_over_directions_in_r²SCAN": {"optical_permittivity": 7.0, "static_permittivity": 562.0, "mean_longitudinal_optical_phonon_meV": 95}, "masses_of_one_band_and_valley_in_HSE06": {"electron": {"density_of_states": 0.89, "harmonic_mean": 0.84}, "hole": {"density_of_states": 2.6, "harmonic_mean": 2.6}}}, "notes_on_the_results": {"notes_with_values_in_HSE06_unless_they_name_another_method": ["In HSE06, DD-r²SCAN, HISS and r²SCAN the charge correction of Os_Ti(+4) is large or fits poorly, so the level is less sure."]}, "run_times": ["HSE06 relaxation and search for lower electronic states in our DFT code, 3 runs (144 atoms): 34 to 45 s each on one H100.", "HSE06 in our DFT code: both charges' relaxations, the points of both curves, and the searches for lower electronic states (144 atoms): 209 s on one H100.", "HSE06 relaxation of the perfect supercell, and band edges in the primitive cell, in our DFT code (144 atoms): 18 s on one H200.", "HSE06 electron–phonon couplings with the band edges in our DFT code (144 atoms): 117 s on one H100.", "DD-r²SCAN in our DFT code: both charges' relaxations, the points of both curves, and the searches for lower electronic states (144 atoms): 211 s on one H100.", "DD-r²SCAN relaxation of the perfect supercell, and band edges in the primitive cell, in our DFT code (144 atoms): 30 s on one H200.", "HISS in our DFT code: both charges' relaxations, the points of both curves, and the searches for lower electronic states (144 atoms): 348 s on one H100.", "HISS relaxation of the perfect supercell, and band edges in the primitive cell, in our DFT code (144 atoms): 29 s on one H100.", "r²SCAN in our DFT code: both charges' relaxations, the points of both curves, and the searches for lower electronic states (144 atoms): 1,109 s on 32 vCPUs (Intel Xeon 6975P-C).", "r²SCAN relaxation of the perfect supercell, and band edges in the primitive cell, in our DFT code (144 atoms): 14 s on 32 vCPUs (AMD EPYC)."]}